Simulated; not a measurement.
{"series": "H beside Mg on the Ga site of GaN in a stack of SiO₂ on the polar faces of GaN, by its depth at interface 1, the Ga face, (0001), of GaN under SiO₂", "what_changes": "its depth, and with it the local bonds and strain, which differ from site to site", "about": "These values are gathered from the members' own records, and the series may have further members that aren't given here. A pair of members is compared in the methods that have both. The methods disagree on it if two put it in opposite orders, each by more than any stated margin, and it's otherwise too close to tell if one is within that margin. Signs are counted likewise. A percentage is null where the mean size is within the margin. Agreement between methods doesn't show that they're right.", "quantities": [{"quantity": "the binding energy against the free atoms or radicals, in eV, with the Fermi level at mid-gap in GaN", "methods_and_checks": ["Plane-wave PAW DFT, with waves that fade out about a cutoff of 510 eV and end at 561, the one k-point (¼, ¼, ¼) and 0.01 eV of Gaussian smearing. The meta-GGA r²SCAN and the screened hybrid HSE06 each relaxed all the atoms, at a fixed lattice. The learned potential PET-MAD proposed the forms. Each defect is in its lowest held charge, and a group such as OH is whole unless a note says otherwise. A layer's band edges are calculated apart, in the same functional on a k-mesh, and lined up by the potential at its inner atoms. They are the bulk material's, and lack a thin layer's confinement, though a monolayer's are those of the lone sheet. A crystal's have r²SCAN's shift from spin–orbit coupling, which nothing else has, and a glass's lie in the tails of its bands. Against 10 measured activation energies of H₂'s reaction with dangling bonds and of the H's loss, with zero-point terms, HSE06 was 0.35 eV off on average (16% of their size). That missed our marks, but beat predicting no change between like cases. The others' mean misses were: HISS 0.36 eV (17%), r²SCAN 0.39 eV (18%). At the Si and Ge of a channel, its barriers counted from H₂ in the gas were on average 0.33 eV too low (21%), and its energies to free an H atom 0.48 eV too high (18%). Some of the measured barriers count from H₂ dissolved in the oxide, which could move that first error by 0.1 eV (6%) either way. Those are all in Si, SiGe, SiC or SiO₂, and no other material's, passivant's or step's energy was checked. r²SCAN's anharmonic X–H stretches were on average 2.6% from 12 measured ones, some of them on free surfaces. That failed our check, as it did no better between like cases than predicting no change. Against 10 measured levels of dangling bonds at Si and SiC under SiO₂, HSE06 was 0.58 eV off on average (28% of the gap). That failed our check, as it did no better between like cases than predicting no change. On Si its +1/0 levels were on average 0.31 eV too low (28%), and its 0/−1 levels 0.13 eV too high (12%). On SiC those of a C adatom over a second-layer C, which may not be the measured centre, were 2.01 eV too high (62%). On the hollow site, which was tried afterwards, its +1/0 level was 0.43 eV too low (13%), and its 0/−1 level 0.92 eV too high (28%). Against 46 measured levels of main-group defects in bulk crystals, placed in the middle of such stacks' channels, HSE06 gave a value for 43, and was 0.13 eV off on average (7% of the gap). That missed our marks, but beat predicting no change between like cases. Against 24 measured levels of transition metals placed likewise, HSE06 was 0.18 eV off on average (13% of the gap). That passed our check. Against 9 measured levels in insulators, which are less surely assigned, HSE06 gave a value for 7, and was 0.54 eV off on average (8% of the insulator's calculated gap), mostly too low. That missed our marks, but beat predicting no change between like cases. Against 36 measured valence offsets at insulators, HSE06 was 0.73 eV off on average (36% of their size), mostly too low. That missed our marks, but beat predicting no change between like cases. HSE06's isotropic hyperfine couplings were a median of 22% from 9 measured ones. That missed our marks, but beat predicting no change between like cases. For SiO₂ on the polar faces of GaN, the HSE06 barrier for holes from GaN into amorphous SiO₂, at its (0001) face, is 1.16 eV (53%) under the median of 4 laboratories' measurements, which span 1.4 eV. For SiO₂ on the polar faces of GaN, the HSE06 barrier for holes from GaN into amorphous SiO₂, at its (000-1) face, is 1.60 eV (60%) under the median of 2 laboratories' measurements, which span 1.1 eV. For SiO₂ on the polar faces of GaN, the HSE06 barrier for electrons from GaN into amorphous SiO₂, at its (0001) face, is 0.31 eV (11%) over one laboratory's measurement. For SiO₂ on the polar faces of GaN, the HSE06 barrier for electrons from GaN into amorphous SiO₂, at its (000-1) face, is 1.10 eV (52%) over one laboratory's measurement."], "members": [{"member": "at a depth of 0.3 Å (Ga147, which was bonded to three N and one O)", "note": "At mid-gap HSE06 has the charge −1 when bare, and 0 with the passivant. ", "HSE06": 4.39, "HISS": 4.6, "r²SCAN": 4.18}, {"member": "at a depth of 3.5 Å (Ga116, which was bonded to four N)", "note": "At mid-gap HSE06 has the charge −1 when bare, and 0 with the passivant. With the passivant: In charge 0 the atoms ended in different forms in HSE06 and r²SCAN, so part of their difference is one of structure.", "HSE06": 2.42, "HISS": 2.46, "r²SCAN": 2.24}, {"member": "at a depth of 6.0 Å (Ga87, which was bonded to four N)", "note": "At mid-gap HSE06 has the charge −1 when bare, and 0 with the passivant.", "HSE06": 2.33, "HISS": 2.29, "r²SCAN": 2.22}], "agreement": {"margin": 0.05, "all methods": {"on_each_member's_sign": {"agree": 3, "disagree": 0}, "on_each_pair's_order": {"agree": 2, "disagree": 0, "too_close_to_tell": 1}}, "HISS against HSE06": {"on_each_member's_sign": {"agree": 3, "disagree": 0}, "on_each_pair's_order": {"agree": 3, "disagree": 0}, "mean_difference": 0.07, "mean_absolute_difference_as_percent_of_the_mean_size": 3.2, "mean_absolute_difference_in_changes_between_members_as_percent_of_their_mean_size": 12.1}, "r²SCAN against HSE06": {"on_each_member's_sign": {"agree": 3, "disagree": 0}, "on_each_pair's_order": {"agree": 2, "disagree": 0, "too_close_to_tell": 1}, "mean_difference": -0.167, "mean_absolute_difference_as_percent_of_the_mean_size": 5.5, "mean_absolute_difference_in_changes_between_members_as_percent_of_their_mean_size": 4.9}}}, {"quantity": "the energy that passivation takes up, in eV, with atoms exchanged with their elements and the Fermi level at mid-gap in GaN", "methods_and_checks": ["Plane-wave PAW DFT, with waves that fade out about a cutoff of 510 eV and end at 561, the one k-point (¼, ¼, ¼) and 0.01 eV of Gaussian smearing. The meta-GGA r²SCAN and the screened hybrid HSE06 each relaxed all the atoms, at a fixed lattice. The learned potential PET-MAD proposed the forms. Each defect is in its lowest held charge, and a group such as OH is whole unless a note says otherwise. A layer's band edges are calculated apart, in the same functional on a k-mesh, and lined up by the potential at its inner atoms. They are the bulk material's, and lack a thin layer's confinement, though a monolayer's are those of the lone sheet. A crystal's have r²SCAN's shift from spin–orbit coupling, which nothing else has, and a glass's lie in the tails of its bands. Against 10 measured activation energies of H₂'s reaction with dangling bonds and of the H's loss, with zero-point terms, HSE06 was 0.35 eV off on average (16% of their size). That missed our marks, but beat predicting no change between like cases. The others' mean misses were: HISS 0.36 eV (17%), r²SCAN 0.39 eV (18%). At the Si and Ge of a channel, its barriers counted from H₂ in the gas were on average 0.33 eV too low (21%), and its energies to free an H atom 0.48 eV too high (18%). Some of the measured barriers count from H₂ dissolved in the oxide, which could move that first error by 0.1 eV (6%) either way. Those are all in Si, SiGe, SiC or SiO₂, and no other material's, passivant's or step's energy was checked. r²SCAN's anharmonic X–H stretches were on average 2.6% from 12 measured ones, some of them on free surfaces. That failed our check, as it did no better between like cases than predicting no change. Against 10 measured levels of dangling bonds at Si and SiC under SiO₂, HSE06 was 0.58 eV off on average (28% of the gap). That failed our check, as it did no better between like cases than predicting no change. On Si its +1/0 levels were on average 0.31 eV too low (28%), and its 0/−1 levels 0.13 eV too high (12%). On SiC those of a C adatom over a second-layer C, which may not be the measured centre, were 2.01 eV too high (62%). On the hollow site, which was tried afterwards, its +1/0 level was 0.43 eV too low (13%), and its 0/−1 level 0.92 eV too high (28%). Against 46 measured levels of main-group defects in bulk crystals, placed in the middle of such stacks' channels, HSE06 gave a value for 43, and was 0.13 eV off on average (7% of the gap). That missed our marks, but beat predicting no change between like cases. Against 24 measured levels of transition metals placed likewise, HSE06 was 0.18 eV off on average (13% of the gap). That passed our check. Against 9 measured levels in insulators, which are less surely assigned, HSE06 gave a value for 7, and was 0.54 eV off on average (8% of the insulator's calculated gap), mostly too low. That missed our marks, but beat predicting no change between like cases. Against 36 measured valence offsets at insulators, HSE06 was 0.73 eV off on average (36% of their size), mostly too low. That missed our marks, but beat predicting no change between like cases. HSE06's isotropic hyperfine couplings were a median of 22% from 9 measured ones. That missed our marks, but beat predicting no change between like cases. For SiO₂ on the polar faces of GaN, the HSE06 barrier for holes from GaN into amorphous SiO₂, at its (0001) face, is 1.16 eV (53%) under the median of 4 laboratories' measurements, which span 1.4 eV. For SiO₂ on the polar faces of GaN, the HSE06 barrier for holes from GaN into amorphous SiO₂, at its (000-1) face, is 1.60 eV (60%) under the median of 2 laboratories' measurements, which span 1.1 eV. For SiO₂ on the polar faces of GaN, the HSE06 barrier for electrons from GaN into amorphous SiO₂, at its (0001) face, is 0.31 eV (11%) over one laboratory's measurement. For SiO₂ on the polar faces of GaN, the HSE06 barrier for electrons from GaN into amorphous SiO₂, at its (000-1) face, is 1.10 eV (52%) over one laboratory's measurement."], "members": [{"member": "at a depth of 0.3 Å (Ga147, which was bonded to three N and one O)", "note": "At mid-gap HSE06 has the charge −1 when bare, and 0 with the passivant. ", "HSE06": -2.13, "HISS": -2.33, "r²SCAN": -1.84}, {"member": "at a depth of 3.5 Å (Ga116, which was bonded to four N)", "note": "At mid-gap HSE06 has the charge −1 when bare, and 0 with the passivant. With the passivant: In charge 0 the atoms ended in different forms in HSE06 and r²SCAN, so part of their difference is one of structure.", "HSE06": -0.16, "HISS": -0.2, "r²SCAN": 0.09}, {"member": "at a depth of 6.0 Å (Ga87, which was bonded to four N)", "note": "At mid-gap HSE06 has the charge −1 when bare, and 0 with the passivant.", "HSE06": -0.06, "HISS": -0.03, "r²SCAN": 0.12}], "agreement": {"margin": 0.05, "all methods": {"on_each_member's_sign": {"agree": 1, "disagree": 2}, "on_each_pair's_order": {"agree": 2, "disagree": 0, "too_close_to_tell": 1}}, "HISS against HSE06": {"on_each_member's_sign": {"agree": 2, "disagree": 0, "too_close_to_tell": 1}, "on_each_pair's_order": {"agree": 3, "disagree": 0}, "mean_difference": -0.07, "mean_absolute_difference_as_percent_of_the_mean_size": 11.5, "mean_absolute_difference_in_changes_between_members_as_percent_of_their_mean_size": 11.1}, "r²SCAN against HSE06": {"on_each_member's_sign": {"agree": 1, "disagree": 2}, "on_each_pair's_order": {"agree": 2, "disagree": 0, "too_close_to_tell": 1}, "mean_difference": 0.24, "mean_absolute_difference_as_percent_of_the_mean_size": 30.6, "mean_absolute_difference_in_changes_between_members_as_percent_of_their_mean_size": 5.3}}}]}